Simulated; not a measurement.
{"formula": "ZrTa5", "space_group": "Cmmm", "property": "orbital make-up of the electronic states", "method": {"name": "r²SCAN, with Löwdin's projections of the states", "program": "our DFT code", "known_error": "In our tests on 61 crystals, our DFT code and VASP agreed within 0.05 eV on a centre and 1 point on a share nine times in ten, but another choice of orbitals often changes a share by 10 to 60% of itself, and typically moves a centre by 0.1 eV, or by 0.3 for an early metal's d and 0.7 for a metal's p."}, "notes": ["Our DFT code projects the states on free atoms' orbitals, made orthogonal by Löwdin's method, and our own script averages over energy, so counts and shares are approximate.", "A shell's centre is the mean energy of the middle 80% of its filled states, over all its element's atoms, and its marks are the means around their 10% and 90% points. Its count includes its share of the bonds, so a formally empty shell has one too.", "Energies are from the Fermi level, and states are counted down to −17 eV. A shell may have gaps between its marks, so its centre is a mean and needn't be a level. Weight in a distant band can pull a mark far out, and the centre too.", "Densities of states are of both spins, and are converged to about 5%, except beside narrow peaks and in dips. Those at the Fermi level are averaged over about 0.1 eV, so beside a steep edge they take in its tail.", "The rest of the states lies in shells that aren't named, such as most elements' outer s, or in no orbital, as between the atoms. Most metals' empty p shells aren't projected on, so their neighbours' counts and shares take in part of that weight.", "These states are calculated without spin–orbit coupling, which would split Ta 5d."], "structure": {"cell": {"a": 4.741, "b": 14.21, "c": 3.345}, "sites": [["Zr", "2a", 0, 0, 0], ["Ta", "2c", 0.5, 0, 0.5], ["Ta", "4i", 0, 0.3347, 0], ["Ta", "4j", 0, 0.1752, 0.5]], "relaxed_in": "r²SCAN", "starting_structure": "a calculated one from the Alexandria database"}, "values": {"filled_shells": {"Zr 4d": {"electrons_per_atom": 3.2, "centre_eV": -1.6, "lower_mark_eV": -3.6, "upper_mark_eV": -0.3}, "Ta 5d": {"electrons_per_atom": 4.0, "centre_eV": -1.64, "lower_mark_eV": -3.6, "upper_mark_eV": -0.3}}, "states_at_the_fermi_level_per_eV_per_atom": 1.4, "mean_states_per_eV_per_atom_in_ranges_from_the_fermi_level": {"−1.5 to 0 eV": 1.56, "−0.3 to 0 eV": 1.55, "0 to 0.3 eV": 1.23, "0 to 1.5 eV": 0.7}, "shares_at_the_fermi_level_percent": {"Ta 5d": 70, "Zr 4d": 14, "the rest": 16}, "states_at_the_fermi_level_per_eV_per_atom_of_its_element": {"Zr 4d": 1.21, "Ta 5d": 1.18}}, "ground_state": {"method": "r²SCAN", "program": "our DFT code", "energy_above_hull_meV_per_atom": 102, "magnetic_order": "none"}, "notes_on_the_results": {"notes": ["Within 1.5 eV of the Fermi level the density of states, per eV and atom and averaged over about 0.1 eV, is highest (1.93) at −1.35 eV. It stays above half of that from −1.63 to +0.38 eV, which reaches beyond those 1.5 eV. Within 1.5 eV of the Fermi level it is lowest (0.26) at +1.45 eV."]}, "run_times": {"this_property": ["Our DFT code, r²SCAN single point with density of states (6 atoms, 704 k-points, 4,500-point k-mesh for the density of states): 26 s on 16 vCPUs (AMD EPYC)."]}}